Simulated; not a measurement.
{"material": "amorphous Si₇₆Na₂₄ oxide", "nominal_atomic_percent": {"Na": 9.09, "O": 62.12, "Si": 28.79}, "how_its_cells_were_made": "The learned potential PET-MAD-S 1.6 cooled 6 melts of about 100 atoms (starting temperature 3600 to 4400 K) at 79 to 96 K/ps, with its pressure corrected to DFT's, to 45% of their starting temperature, and then to 300 K in a few ps. VASP, in r²SCAN+rVV10 without spin, then relaxed each glass's atoms and volume at 0 K. Springs kept the hot anions from pairing. So fast a quench leaves more disorder than a real glass has, and the composition may really crystallise or unmix.", "cell": "Number 5 of 6. One cell's values scatter about the glass's.", "atoms_in_the_cell": {"Na": 10, "O": 63, "Si": 29}, "structure": {"method": "A learned potential's quench, last relaxed in r²SCAN+rVV10 by our DFT code.", "cubic_cell_side_angstrom": 11.315, "positions_angstrom": {"Na": [[10.96, 6.99, 8.75], [8.2, 1.61, 7.73], [9.9, 4.12, 8.55], [2.08, 8.26, 6.42], [0.58, 10.51, 3.73], [10.51, 9.87, 6.51], [11.2, 2.8, 4.77], [5.76, 3.56, 1.39], [7.36, 6.66, 7.49], [9.67, 9.82, 1.13]], "O": [[8.42, 6.87, 0.57], [10.18, 2.59, 6.92], [7.2, 8.73, 1.92], [5.97, 2.99, 5.87], [7.39, 1.05, 4.85], [6.37, 8.02, 5.86], [2.83, 8.56, 10.75], [3.82, 4.17, 4.83], [2.03, 6.28, 0.11], [5.76, 5.64, 5.87], [1.4, 4.63, 4.78], [4.18, 8.79, 5.46], [4.11, 7.31, 1.42], [1.34, 10.24, 5.94], [5.4, 0.79, 8.71], [10.38, 2.12, 0.4], [3.47, 0.81, 1.92], [1.41, 1.29, 11.15], [4.28, 4.84, 10.94], [10.74, 9.1, 8.69], [6.31, 6.18, 2.06], [3.77, 10.87, 10.99], [4.1, 4.21, 7.34], [1.21, 1.56, 6.38], [1.05, 7.25, 4.45], [2.47, 2.88, 3.12], [4.2, 4.74, 2.52], [9.47, 4.53, 11.12], [6.91, 5.13, 10.82], [3.49, 0.38, 6.87], [0.62, 6.29, 6.89], [8.06, 11.05, 2.66], [8.03, 2.8, 1.12], [10.7, 10.99, 10.64], [5.82, 10.52, 6.7], [10.89, 6.54, 2.4], [5.7, 3.3, 9.4], [2.72, 5.7, 9.02], [1.64, 10.48, 9.36], [4.05, 9.81, 8.65], [9.76, 10.97, 4.77], [5.18, 1.63, 0.01], [1.64, 8.1, 1.9], [3.29, 2.1, 9.5], [0.75, 2.51, 8.82], [5.7, 10.81, 1.52], [9.31, 4.44, 2.77], [1.81, 3.85, 10.74], [8.5, 6.91, 3.25], [9.33, 1.93, 3.38], [3.81, 6.82, 6.81], [8.8, 6.2, 9.22], [6.1, 10.0, 4.05], [10.3, 5.68, 4.85], [11.29, 11.32, 1.81], [2.6, 0.59, 4.4], [8.58, 2.48, 9.72], [10.91, 0.29, 8.08], [4.93, 1.72, 3.8], [2.04, 5.62, 2.67], [5.35, 5.92, 8.8], [4.56, 6.87, 3.99], [7.02, 3.21, 3.42]], "Si": [[4.88, 1.94, 9.72], [6.31, 2.2, 4.5], [1.79, 2.39, 10.05], [0.06, 1.76, 7.53], [2.71, 5.14, 10.55], [3.36, 1.55, 3.35], [6.72, 10.14, 2.57], [5.6, 4.81, 9.97], [1.09, 6.89, 2.86], [5.64, 9.45, 5.49], [11.29, 0.77, 0.45], [8.45, 5.73, 10.69], [4.53, 0.35, 0.82], [3.93, 5.69, 7.95], [2.14, 0.27, 5.95], [3.03, 9.93, 9.93], [4.66, 11.02, 7.73], [2.75, 4.43, 3.61], [0.56, 5.9, 5.38], [9.09, 2.9, 11.13], [9.75, 5.88, 3.35], [7.58, 7.16, 1.93], [4.93, 4.24, 5.94], [11.3, 10.47, 9.21], [8.47, 3.09, 2.65], [2.69, 7.62, 0.73], [4.93, 7.14, 5.56], [8.72, 0.51, 3.98], [4.74, 6.25, 2.51]]}}, "density": {"method": "The volume that VASP's r²SCAN+rVV10 gave after the learned potential's quench.", "known_error": "It was 4% from the measured density (root mean square) in 45 oxide glasses and dense films.", "g_per_cm3": 2.35}, "thermal_conductivity": {"method": "Calculated by the harmonic theory of Allen and Feldman, in r²SCAN+rVV10 without spin, by our plane-wave PAW DFT code. That relaxed the cell's atoms again at its volume, to 0.003 eV/Å, and found its force constants by perturbation theory, at 500 eV and Γ. They were interpolated to 4×4×4 wavevectors, with the long-ranged forces of the Born charges. A mode's diffusivity sums its couplings to the others by the heat flux, and we gave that sum's delta function a Gaussian's standard deviation of 1.4 meV, which is four spacings of the lower half of the modes. The modes have Bose–Einstein statistics, and the structure is frozen at every temperature. Anharmonicity, the long free paths of sound waves, any electrons' heat and a film's interfaces are left out.", "known_error": "It usually reads low, and it failed its check on films. For about 55 bulk oxide glasses at room temperature, it gave a median 0.8 of the measured value, and 0.65 to 1.1 for eight in ten. About a quarter of those were measured as diffusivities, which we multiplied by our own heat capacities. For 19 oxide and nitride films the median was 0.8 too, but that range was 0.5 to 1.6, and it predicted the changes between one laboratory's films no better than assuming none. In–Zn and In–Ga–Zn oxides read 0.45 to 0.75, and no oxide of Hf or Zr could be checked. Other temperatures are nearly unchecked, and the cold values can be much lower still, as Si₃N₄'s was at 100 K.", "at_300_k_w_per_m_k": 0.804, "along_x_y_and_z_at_300_k_w_per_m_k": [0.72, 0.817, 0.876], "by_temperature_w_per_m_k": {"100 K": 0.424, "150 K": 0.574, "200 K": 0.676, "250 K": 0.749, "300 K": 0.804, "400 K": 0.881, "500 K": 0.929, "600 K": 0.96}}, "dielectric_response": {"method": "Perturbation theory in r²SCAN+rVV10 by our DFT code, on a shifted 2×2×2 mesh, with the ions' part from the harmonic modes at Γ. One soft mode can dominate that part in a cell.", "known_error": "These weren't themselves checked against measurements. In 356 oxide cells both constants were a median 2% above those of a method in VASP, whose static constant erred by about 25% against measured oxides. That one was 1.6 to 1.8 times too high for five of nine films with much La or Zr, and only 0.4 to 0.6 of the four highest measured constants, those of Nb₂O₅, SrTa₂O₆, LaLuO₃ and a bismuth borate.", "electronic_dielectric_constant": 2.21, "static_dielectric_constant": 5.28, "mean_born_charges_e": {"Na": 1.09, "O": -1.6, "Si": 3.1}}, "run_times": ["r²SCAN+rVV10 relaxation, perturbation theory with a field and Allen–Feldman sums in our DFT code (102 atoms): 531 s on 16 vCPUs (AMD EPYC)."]}